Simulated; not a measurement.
{"formula": "TlWOCl4", "space_group": "C2/m", "property": "magnetic ground state among collinear orders", "method": {"name": "r²SCAN+U+rVV10 (U = 3 eV on W)", "program": "dft", "known_error": "On oxides and halides with a U in our tests, it told rightly whether a magnet has a net moment or is an antiferromagnet in 158 of 184, missed measured ordered moments by 0.3 μB on average, and gave an order to 10 of 11 that really have none. Its competing phases and elements may have used any of our builds. Put on one zero, their energies agreed within 0.13 meV per atom in nine of ten, but about one magnetic run in fifty ended in another state."}, "notes": ["The moments are spins alone, and a site's is that within a sphere whose radius is about 0.4 of its atom's shortest bond. That holds only a third to three quarters of a 4d or 5d ion's spin.", "The values with spin–orbit coupling rest on a further run, with no atom moved and the spins started along c. All the others leave it out.", "The magnetic orders were compared without spin–orbit coupling, which is strong on W, and can change which is lowest.", "A U can give moments to a compound with one d electron that really has none, as it does the metal SrVO₃, and VO₂, whose ions really pair."], "caution": "Some of these results are doubtful; see the notes after them.", "values": {"magnetic_order": "antiferromagnetic", "kind_of_order_is_decided_in_this_method": true, "net_moment_μB_per_formula_unit": 0.0, "site_moments_μB": {"W": [0.42, -0.42], "O": [0.05, -0.05]}, "with_spin_orbit": {"sizes_of_spin_moments_μB": {"W": 0.41}}, "without_it_on_the_same_k_points": {"sizes_of_spin_moments_μB": {"W": 0.41}}, "list_of_orders": [{"order": "the ground state's order (spins opposed in none of the W–W pairs at 3.78 Å, none at 6.36 Å and all at 7.54 Å)", "energy_meV_per_magnetic_atom": -1.5}, {"order": "spins opposed in all of the W–W pairs at 3.78 Å, half at 6.36 Å and none at 7.54 Å", "energy_meV_per_magnetic_atom": -1.1}, {"order": "spins opposed in none of the W–W pairs at 3.78 Å, all at 6.36 Å and all at 7.54 Å", "energy_meV_per_magnetic_atom": -1.0}, {"order": "parallel spins", "energy_meV_per_magnetic_atom": 0}]}, "structure": {"cell": {"a": 12.139, "b": 3.777, "c": 7.54, "beta": 109.38}, "sites": [["Tl", "2a", 0, 0, 0], ["W", "2d", 0, 0.5, 0.5], ["O", "2c", 0, 0, 0.5], ["Cl", "4i", 0.3501, 0, 0.2004], ["Cl", "4i", 0.3596, 0, 0.6559]], "relaxed_in": "r²SCAN+U+rVV10 (U = 3 eV on W)", "starting_structure": "a calculated one, made by putting other elements into a structure from the Materials Project or the Crystallography Open Database and relaxing it with the learned potential PET-OMat"}, "ground_state": {"method": "r²SCAN+U+rVV10", "program": "dft", "energy_above_hull_meV_per_atom": 0}, "notes_on_the_results": {"notes": ["By their coarse meshes of k-points, the list's energies can be several meV off.", "Spins are parallel out to 6.36 Å, and opposed in half of the W–W pairs at 7.55 Å and in all at 8.18 Å. The spins form alternating (001) layers, 7.1 Å apart. The pairs that O bridges at over 140° are W–O–W at 3.78 Å (180°), all parallel.", "This is the lowest state found from 11 collinear starts. The list's distances and energies, per W, are from rougher runs with fewer k-points, on the structure relaxed from parallel spins. With the full k-points, and relaxed only where that promised a gain, this state lies 1.6 meV per W below parallel spins. Relaxing this order promised next to no gain, so its structure is the one to which the parallel start relaxed. The list leaves out further states, from +0.5 up.", "The electrons with a U may settle in several states, and this is the lowest that a search found in this cell.", "The gap in r²SCAN+U+rVV10 may be too narrow, but a U on Mo or W can also open a gap in a crystal that is really a metal."]}}